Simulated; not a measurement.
{"material": "Si in Ag", "family": "solutes and stacking faults in silver and gold", "design": {"metal": "Ag", "solute": "Si"}, "subject": "A solute's effect on the intrinsic stacking fault of an fcc metal", "method": "The DFT code: r²SCAN with PAW at 420 eV and Gaussian smearing of 0.2 eV, extrapolated to none. Periodic stacks of six close-packed layers of four atoms, with and without an intrinsic fault, have their atoms relaxed in a fixed cell, on a mesh of 15×15×5 k-points, or 17×17×6 in Cu. A solute's volume comes from the stress in a cube of 108 atoms, which the learned potential PET-OMat relaxes first. It has 6×6×6 k-points, or 3×3×3 where a solute off centre leaves too little symmetry, which moved three solutes' volumes by 0.3 to 0.8 Å³. Solutes from Ti to Co, Nb to Ru and Ta to Os are given a starting spin. If PET-OMat finds that a rattle lowers any stack with the solute, all four start from its rattled minima. Those stacks, and the ones with spin in Ag or Au, have 11×11×4 k-points, or 13×13×5 in Cu.", "check_against_measurements": {"summary": "Six pure metals' faults were compared with the medians of electron microscopy's values (among them Cockayne 1971, Stobbs 1971, Jenkins 1972, Carter 1977, Mills 1989 and Balk 2001), and the ratio between two of them was about 30% off. Five solutes' slopes were 1.6 mJ/m² off for each at.%, against 2.7 for predicting no change: Sn in Ag (Ruff 1967), and in Cu, where ours were all steeper, Al (Carter 1977 and others), Mn (Phil. Mag. A 56, 161, 1987), Zn (Howie 1961) and Ge (J. Phys. Soc. Japan 18 Suppl. II, 118, 1963), the last two being single alloys of 8 to 10 at.% that we set against other studies' pure Cu. A sixth, Mg in Al (Kritzinger 1967), whose measured change is within its own error, was missed by 36. Those slopes took the pure metal as the zero. After tests in thicker stacks the third layer replaced it, and the same five are then 0.95 mJ/m² off, which is no fresh test. Differences between solutes were tested only within Cu, while nothing checks a solute in Au or the added volume.", "properties": {"slope of the stacking-fault energy": {"bar": "missed, with an error of 1.6 mJ/m² on five solutes in Cu and Ag, which is just at the bar and beats the 2.7 of predicting no change, though counting an imprecise measurement in Al would make both about 15, and the slope's zero has since been changed", "least_change_taken_as_resolved": "2.4 mJ/m² per at.%"}}}, "limits": "All is at 0 K. The solute takes the place of a metal atom and lies at random, so it doesn't gather at the fault, and whether it would dissolve or precipitate isn't tested. Each solute has six images of itself two bond lengths away in its layer, with their spins parallel. The third layer is the slope's zero, which leaves out whatever the solute does from afar, as by swelling the lattice. For six solutes in Cu, five of them picked since their third layer lay far from the pure metal's value, stacks of twelve layers gave slopes within 1.0 mJ/m² of these with their own farthest layer as the zero, and within 2.6 with the pure metal as the zero. All four slopes that were checked in Cu were 0.4 to 1.2 mJ/m² too negative, so the sign of a slope smaller than that is unsure. A solute with spin starts from one state in each cell, and no lower one is sought. In the DFT code, another start lowered the unrelaxed stack with the solute beside the fault by 0.04 to 0.06 eV for Ti in Ag, by 0.02 for V in Au, and by under 0.01 for six other pairs. There 0.01 eV is 0.4 mJ/m² in the slope, so the sign of Ti's in Ag is unsure.", "values": [{"property": "volume that one dissolved atom adds", "value": -2.761, "unit": "Å³"}, {"property": "stacking-fault energy of the pure metal", "value": 18.212, "unit": "mJ/m²"}, {"property": "slope of the stacking-fault energy", "value": -0.744, "unit": "mJ/m² per at.%"}], "report": "Ag is fcc here, with a = 4.105 Å and a bulk modulus of 102 GPa.\nIn the grain, Si (in place of one Ag, 12 neighbours at 2.87 Å and the next at 4.12) changes the volume by -2.76 Å³, or -16% of one Ag atom's. The learned potential PET-OMat relaxed that cell, and r²SCAN's forces on it were too small to ask for a further step.\nAt 0 K, the intrinsic stacking fault of pure Ag costs 18.2 mJ/m². With Si as a quarter of the first, second or third layer from the fault, it costs 11.5, 10.2 or 15.5. In so thin a stack the solute's images can shift all three alike, so the third is taken as the zero. A random solution has the first two's differences from it on both sides of the fault, so each at.% changes the fault's energy by -0.74 mJ/m².", "cells": [{"cell": "clean grain", "dft_version": "0.2.0", "k_mesh": [6, 6, 6], "energy_eV": -821225.5032094361, "stress_GPa": [[0.0319, -0.0, 0.0], [-0.0, 0.0319, -0.0], [0.0, -0.0, 0.0319]], "total_site_moment_bohr_magnetons": 0.0, "start_made_by": "the ideal lattice", "start_angstrom": {"symbols": ["Ag", "Ag", "Ag", "Ag", "Ag", "Ag", "Ag", "Ag", "Ag", "Ag", "Ag", "Ag", "Ag", "Ag", "Ag", "Ag", "Ag", "Ag", "Ag", "Ag", "Ag", "Ag", "Ag", "Ag", "Ag", "Ag", "Ag", "Ag", "Ag", "Ag", "Ag", "Ag", "Ag", "Ag", "Ag", "Ag", "Ag", "Ag", "Ag", "Ag", "Ag", "Ag", "Ag", "Ag", "Ag", "Ag", "Ag", "Ag", "Ag", "Ag", "Ag", "Ag", "Ag", "Ag", "Ag", "Ag", "Ag", "Ag", "Ag", "Ag", "Ag", "Ag", "Ag", "Ag", "Ag", "Ag", "Ag", "Ag", "Ag", "Ag", "Ag", "Ag", "Ag", "Ag", "Ag", "Ag", "Ag", "Ag", "Ag", "Ag", "Ag", "Ag", "Ag", "Ag", "Ag", "Ag", "Ag", "Ag", "Ag", "Ag", "Ag", "Ag", "Ag", "Ag", "Ag", "Ag", "Ag", "Ag", "Ag", "Ag", "Ag", "Ag", "Ag", "Ag", "Ag", "Ag", "Ag", "Ag"], "cell": [[12.3144, 0.0, 0.0], [0.0, 12.3144, 0.0], [0.0, 0.0, 12.3144]], "positions": [[0.0, 0.0, 0.0], [0.0, 2.0524, 2.0524], [2.0524, 0.0, 2.0524], [2.0524, 2.0524, 0.0], [0.0, 0.0, 4.1048], [0.0, 2.0524, 6.1572], [2.0524, 0.0, 6.1572], [2.0524, 2.0524, 4.1048], [0.0, 0.0, 8.2096], [0.0, 2.0524, 10.262], [2.0524, 0.0, 10.262], [2.0524, 2.0524, 8.2096], [0.0, 4.1048, 0.0], [0.0, 6.1572, 2.0524], [2.0524, 4.1048, 2.0524], [2.0524, 6.1572, 0.0], [0.0, 4.1048, 4.1048], [0.0, 6.1572, 6.1572], [2.0524, 4.1048, 6.1572], [2.0524, 6.1572, 4.1048], [0.0, 4.1048, 8.2096], [0.0, 6.1572, 10.262], [2.0524, 4.1048, 10.262], [2.0524, 6.1572, 8.2096], [0.0, 8.2096, 0.0], [0.0, 10.262, 2.0524], [2.0524, 8.2096, 2.0524], [2.0524, 10.262, 0.0], [0.0, 8.2096, 4.1048], [0.0, 10.262, 6.1572], [2.0524, 8.2096, 6.1572], [2.0524, 10.262, 4.1048], [0.0, 8.2096, 8.2096], [0.0, 10.262, 10.262], [2.0524, 8.2096, 10.262], [2.0524, 10.262, 8.2096], [4.1048, 0.0, 0.0], [4.1048, 2.0524, 2.0524], [6.1572, 0.0, 2.0524], [6.1572, 2.0524, 0.0], [4.1048, 0.0, 4.1048], [4.1048, 2.0524, 6.1572], [6.1572, 0.0, 6.1572], [6.1572, 2.0524, 4.1048], [4.1048, 0.0, 8.2096], [4.1048, 2.0524, 10.262], [6.1572, 0.0, 10.262], [6.1572, 2.0524, 8.2096], [4.1048, 4.1048, 0.0], [4.1048, 6.1572, 2.0524], [6.1572, 4.1048, 2.0524], [6.1572, 6.1572, 0.0], [4.1048, 4.1048, 4.1048], [4.1048, 6.1572, 6.1572], [6.1572, 4.1048, 6.1572], [6.1572, 6.1572, 4.1048], [4.1048, 4.1048, 8.2096], [4.1048, 6.1572, 10.262], [6.1572, 4.1048, 10.262], [6.1572, 6.1572, 8.2096], [4.1048, 8.2096, 0.0], [4.1048, 10.262, 2.0524], [6.1572, 8.2096, 2.0524], [6.1572, 10.262, 0.0], [4.1048, 8.2096, 4.1048], [4.1048, 10.262, 6.1572], [6.1572, 8.2096, 6.1572], [6.1572, 10.262, 4.1048], [4.1048, 8.2096, 8.2096], [4.1048, 10.262, 10.262], [6.1572, 8.2096, 10.262], [6.1572, 10.262, 8.2096], [8.2096, 0.0, 0.0], [8.2096, 2.0524, 2.0524], [10.262, 0.0, 2.0524], [10.262, 2.0524, 0.0], [8.2096, 0.0, 4.1048], [8.2096, 2.0524, 6.1572], [10.262, 0.0, 6.1572], [10.262, 2.0524, 4.1048], [8.2096, 0.0, 8.2096], [8.2096, 2.0524, 10.262], [10.262, 0.0, 10.262], [10.262, 2.0524, 8.2096], [8.2096, 4.1048, 0.0], [8.2096, 6.1572, 2.0524], [10.262, 4.1048, 2.0524], [10.262, 6.1572, 0.0], [8.2096, 4.1048, 4.1048], [8.2096, 6.1572, 6.1572], [10.262, 4.1048, 6.1572], [10.262, 6.1572, 4.1048], [8.2096, 4.1048, 8.2096], [8.2096, 6.1572, 10.262], [10.262, 4.1048, 10.262], [10.262, 6.1572, 8.2096], [8.2096, 8.2096, 0.0], [8.2096, 10.262, 2.0524], [10.262, 8.2096, 2.0524], [10.262, 10.262, 0.0], [8.2096, 8.2096, 4.1048], [8.2096, 10.262, 6.1572], [10.262, 8.2096, 6.1572], [10.262, 10.262, 4.1048], [8.2096, 8.2096, 8.2096], [8.2096, 10.262, 10.262], [10.262, 8.2096, 10.262], [10.262, 10.262, 8.2096]]}, "relaxed_by_dft_angstrom": {"symbols": ["Ag", "Ag", "Ag", "Ag", "Ag", "Ag", "Ag", "Ag", "Ag", "Ag", "Ag", "Ag", "Ag", "Ag", "Ag", "Ag", "Ag", "Ag", "Ag", "Ag", "Ag", "Ag", "Ag", "Ag", "Ag", "Ag", "Ag", "Ag", "Ag", "Ag", "Ag", "Ag", "Ag", "Ag", "Ag", "Ag", "Ag", "Ag", "Ag", "Ag", "Ag", "Ag", "Ag", "Ag", "Ag", "Ag", "Ag", "Ag", "Ag", "Ag", "Ag", "Ag", "Ag", "Ag", "Ag", "Ag", "Ag", "Ag", "Ag", "Ag", "Ag", "Ag", "Ag", "Ag", "Ag", "Ag", "Ag", "Ag", "Ag", "Ag", "Ag", "Ag", "Ag", "Ag", "Ag", "Ag", "Ag", "Ag", "Ag", "Ag", "Ag", "Ag", "Ag", "Ag", "Ag", "Ag", "Ag", "Ag", "Ag", "Ag", "Ag", "Ag", "Ag", "Ag", "Ag", "Ag", "Ag", "Ag", "Ag", "Ag", "Ag", "Ag", "Ag", "Ag", "Ag", "Ag", "Ag", "Ag"], "cell": [[12.3144, 0.0, 0.0], [0.0, 12.3144, 0.0], [0.0, 0.0, 12.3144]], "positions": [[0.0, 0.0, 0.0], [0.0, 2.0524, 2.0524], [2.0524, 0.0, 2.0524], [2.0524, 2.0524, 0.0], [0.0, 0.0, 4.1048], [0.0, 2.0524, 6.1572], [2.0524, 0.0, 6.1572], [2.0524, 2.0524, 4.1048], [0.0, 0.0, 8.2096], [0.0, 2.0524, 10.262], [2.0524, 0.0, 10.262], [2.0524, 2.0524, 8.2096], [0.0, 4.1048, 0.0], [0.0, 6.1572, 2.0524], [2.0524, 4.1048, 2.0524], [2.0524, 6.1572, 0.0], [0.0, 4.1048, 4.1048], [0.0, 6.1572, 6.1572], [2.0524, 4.1048, 6.1572], [2.0524, 6.1572, 4.1048], [0.0, 4.1048, 8.2096], [0.0, 6.1572, 10.262], [2.0524, 4.1048, 10.262], [2.0524, 6.1572, 8.2096], [0.0, 8.2096, 0.0], [0.0, 10.262, 2.0524], [2.0524, 8.2096, 2.0524], [2.0524, 10.262, 0.0], [0.0, 8.2096, 4.1048], [0.0, 10.262, 6.1572], [2.0524, 8.2096, 6.1572], [2.0524, 10.262, 4.1048], [0.0, 8.2096, 8.2096], [0.0, 10.262, 10.262], [2.0524, 8.2096, 10.262], [2.0524, 10.262, 8.2096], [4.1048, 0.0, 0.0], [4.1048, 2.0524, 2.0524], [6.1572, 0.0, 2.0524], [6.1572, 2.0524, 0.0], [4.1048, 0.0, 4.1048], [4.1048, 2.0524, 6.1572], [6.1572, 0.0, 6.1572], [6.1572, 2.0524, 4.1048], [4.1048, 0.0, 8.2096], [4.1048, 2.0524, 10.262], [6.1572, 0.0, 10.262], [6.1572, 2.0524, 8.2096], [4.1048, 4.1048, 0.0], [4.1048, 6.1572, 2.0524], [6.1572, 4.1048, 2.0524], [6.1572, 6.1572, 0.0], [4.1048, 4.1048, 4.1048], [4.1048, 6.1572, 6.1572], [6.1572, 4.1048, 6.1572], [6.1572, 6.1572, 4.1048], [4.1048, 4.1048, 8.2096], [4.1048, 6.1572, 10.262], [6.1572, 4.1048, 10.262], [6.1572, 6.1572, 8.2096], [4.1048, 8.2096, 0.0], [4.1048, 10.262, 2.0524], [6.1572, 8.2096, 2.0524], [6.1572, 10.262, 0.0], [4.1048, 8.2096, 4.1048], [4.1048, 10.262, 6.1572], [6.1572, 8.2096, 6.1572], [6.1572, 10.262, 4.1048], [4.1048, 8.2096, 8.2096], [4.1048, 10.262, 10.262], [6.1572, 8.2096, 10.262], [6.1572, 10.262, 8.2096], [8.2096, 0.0, 0.0], [8.2096, 2.0524, 2.0524], [10.262, 0.0, 2.0524], [10.262, 2.0524, 0.0], [8.2096, 0.0, 4.1048], [8.2096, 2.0524, 6.1572], [10.262, 0.0, 6.1572], [10.262, 2.0524, 4.1048], [8.2096, 0.0, 8.2096], [8.2096, 2.0524, 10.262], [10.262, 0.0, 10.262], [10.262, 2.0524, 8.2096], [8.2096, 4.1048, 0.0], [8.2096, 6.1572, 2.0524], [10.262, 4.1048, 2.0524], [10.262, 6.1572, 0.0], [8.2096, 4.1048, 4.1048], [8.2096, 6.1572, 6.1572], [10.262, 4.1048, 6.1572], [10.262, 6.1572, 4.1048], [8.2096, 4.1048, 8.2096], [8.2096, 6.1572, 10.262], [10.262, 4.1048, 10.262], [10.262, 6.1572, 8.2096], [8.2096, 8.2096, 0.0], [8.2096, 10.262, 2.0524], [10.262, 8.2096, 2.0524], [10.262, 10.262, 0.0], [8.2096, 8.2096, 4.1048], [8.2096, 10.262, 6.1572], [10.262, 8.2096, 6.1572], [10.262, 10.262, 4.1048], [8.2096, 8.2096, 8.2096], [8.2096, 10.262, 10.262], [10.262, 8.2096, 10.262], [10.262, 10.262, 8.2096]]}}, {"cell": "grain with one Si", "site": "in place of one Ag, 12 neighbours at 2.87 Å and the next at 4.12", "energy_from_the_grain_eV": 0.0, "k_mesh": [6, 6, 6], "energy_eV": -814259.7958882673, "stress_GPa": [[0.183, -0.0, -0.0], [-0.0, 0.183, 0.0], [-0.0, 0.0, 0.183]], "total_site_moment_bohr_magnetons": 0.0, "start_made_by": "relaxation in the learned potential PET-OMat", "start_angstrom": {"symbols": ["Si", "Ag", "Ag", "Ag", "Ag", "Ag", "Ag", "Ag", "Ag", "Ag", "Ag", "Ag", "Ag", "Ag", "Ag", "Ag", "Ag", "Ag", "Ag", "Ag", "Ag", "Ag", "Ag", "Ag", "Ag", "Ag", "Ag", "Ag", "Ag", "Ag", "Ag", "Ag", "Ag", "Ag", "Ag", "Ag", "Ag", "Ag", "Ag", "Ag", "Ag", "Ag", "Ag", "Ag", "Ag", "Ag", "Ag", "Ag", "Ag", "Ag", "Ag", "Ag", "Ag", "Ag", "Ag", "Ag", "Ag", "Ag", "Ag", "Ag", "Ag", "Ag", "Ag", "Ag", "Ag", "Ag", "Ag", "Ag", "Ag", "Ag", "Ag", "Ag", "Ag", "Ag", "Ag", "Ag", "Ag", "Ag", "Ag", "Ag", "Ag", "Ag", "Ag", "Ag", "Ag", "Ag", "Ag", "Ag", "Ag", "Ag", "Ag", "Ag", "Ag", "Ag", "Ag", "Ag", "Ag", "Ag", "Ag", "Ag", "Ag", "Ag", "Ag", "Ag", "Ag", "Ag", "Ag", "Ag"], "cell": [[12.3144, 0.0, 0.0], [0.0, 12.3144, 0.0], [0.0, 0.0, 12.3144]], "positions": [[0.001142, 0.002503, 0.005775], [0.001142, 2.034187, 2.037459], [2.032825, 0.002503, 2.037459], [2.032825, 2.034187, 0.005775], [0.001142, 0.002503, 4.129029], [0.001142, 2.059342, 6.162975], [2.05798, 0.002503, 6.162975], [2.051124, 2.052486, 4.106168], [0.001142, 0.002503, 8.196921], [0.001142, 2.034187, 10.288491], [2.032825, 0.002503, 10.288491], [2.051124, 2.052486, 8.219782], [0.001142, 4.125757, 0.005775], [0.001142, 6.159703, 2.062614], [2.051124, 4.102896, 2.055758], [2.05798, 6.159703, 0.005775], [0.001142, 4.098255, 4.101527], [0.001142, 6.159703, 6.162975], [2.051653, 4.10649, 6.162975], [2.051653, 6.159703, 4.109762], [0.001142, 4.098255, 8.224423], [0.001142, 6.159703, 10.263337], [2.051124, 4.102896, 10.270192], [2.051653, 6.159703, 8.216188], [0.001142, 8.193649, 0.005775], [0.001142, 10.285219, 2.037459], [2.051124, 8.21651, 2.055758], [2.032825, 10.285219, 0.005775], [0.001142, 8.221151, 4.101527], [0.001142, 10.260065, 6.162975], [2.051653, 8.212916, 6.162975], [2.051124, 10.26692, 4.106168], [0.001142, 8.221151, 8.224423], [0.001142, 10.285219, 10.288491], [2.051124, 8.21651, 10.270192], [2.051124, 10.26692, 8.219782], [4.124396, 0.002503, 0.005775], [4.101534, 2.052486, 2.055758], [6.158342, 0.002503, 2.062614], [6.158342, 2.059342, 0.005775], [4.096893, 0.002503, 4.101527], [4.105128, 2.053015, 6.162975], [6.158342, 0.002503, 6.162975], [6.158342, 2.053015, 4.109762], [4.096893, 0.002503, 8.224423], [4.101534, 2.052486, 10.270192], [6.158342, 0.002503, 10.263337], [6.158342, 2.053015, 8.216188], [4.096893, 4.098255, 0.005775], [4.105128, 6.159703, 2.056287], [6.158342, 4.10649, 2.056287], [6.158342, 6.159703, 0.005775], [4.104995, 4.106357, 4.109629], [4.104748, 6.159703, 6.162975], [6.158342, 4.10611, 6.162975], [6.158342, 6.159703, 4.109382], [4.104995, 4.106357, 8.216321], [4.105128, 6.159703, 10.269663], [6.158342, 4.10649, 10.269663], [6.158342, 6.159703, 8.216568], [4.096893, 8.221151, 0.005775], [4.101534, 10.26692, 2.055758], [6.158342, 8.212916, 2.056287], [6.158342, 10.260065, 0.005775], [4.104995, 8.213049, 4.109629], [4.105128, 10.266391, 6.162975], [6.158342, 8.213296, 6.162975], [6.158342, 10.266391, 4.109762], [4.104995, 8.213049, 8.216321], [4.101534, 10.26692, 10.270192], [6.158342, 8.212916, 10.269663], [6.158342, 10.266391, 8.216188], [8.192287, 0.002503, 0.005775], [8.215149, 2.052486, 2.055758], [10.283858, 0.002503, 2.037459], [10.283858, 2.034187, 0.005775], [8.21979, 0.002503, 4.101527], [8.211555, 2.053015, 6.162975], [10.258703, 0.002503, 6.162975], [10.265559, 2.052486, 4.106168], [8.21979, 0.002503, 8.224423], [8.215149, 2.052486, 10.270192], [10.283858, 0.002503, 10.288491], [10.265559, 2.052486, 8.219782], [8.21979, 4.098255, 0.005775], [8.211555, 6.159703, 2.056287], [10.265559, 4.102896, 2.055758], [10.258703, 6.159703, 0.005775], [8.211688, 4.106357, 4.109629], [8.211935, 6.159703, 6.162975], [10.26503, 4.10649, 6.162975], [10.26503, 6.159703, 4.109762], [8.211688, 4.106357, 8.216321], [8.211555, 6.159703, 10.269663], [10.265559, 4.102896, 10.270192], [10.26503, 6.159703, 8.216188], [8.21979, 8.221151, 0.005775], [8.215149, 10.26692, 2.055758], [10.265559, 8.21651, 2.055758], [10.283858, 10.285219, 0.005775], [8.211688, 8.213049, 4.109629], [8.211555, 10.266391, 6.162975], [10.26503, 8.212916, 6.162975], [10.265559, 10.26692, 4.106168], [8.211688, 8.213049, 8.216321], [8.215149, 10.26692, 10.270192], [10.265559, 8.21651, 10.270192], [10.265559, 10.26692, 8.219782]]}, "relaxed_by_dft_angstrom": {"symbols": ["Si", "Ag", "Ag", "Ag", "Ag", "Ag", "Ag", "Ag", "Ag", "Ag", "Ag", "Ag", "Ag", "Ag", "Ag", "Ag", "Ag", "Ag", "Ag", "Ag", "Ag", "Ag", "Ag", "Ag", "Ag", "Ag", "Ag", "Ag", "Ag", "Ag", "Ag", "Ag", "Ag", "Ag", "Ag", "Ag", "Ag", "Ag", "Ag", "Ag", "Ag", "Ag", "Ag", "Ag", "Ag", "Ag", "Ag", "Ag", "Ag", "Ag", "Ag", "Ag", "Ag", "Ag", "Ag", "Ag", "Ag", "Ag", "Ag", "Ag", "Ag", "Ag", "Ag", "Ag", "Ag", "Ag", "Ag", "Ag", "Ag", "Ag", "Ag", "Ag", "Ag", "Ag", "Ag", "Ag", "Ag", "Ag", "Ag", "Ag", "Ag", "Ag", "Ag", "Ag", "Ag", "Ag", "Ag", "Ag", "Ag", "Ag", "Ag", "Ag", "Ag", "Ag", "Ag", "Ag", "Ag", "Ag", "Ag", "Ag", "Ag", "Ag", "Ag", "Ag", "Ag", "Ag", "Ag", "Ag"], "cell": [[12.3144, 0.0, 0.0], [0.0, 12.3144, 0.0], [0.0, 0.0, 12.3144]], "positions": [[0.001142, 0.002503, 0.005775], [0.001142, 2.034187, 2.037459], [2.032826, 0.002503, 2.037459], [2.032826, 2.034187, 0.005775], [0.001142, 0.002503, 4.129029], [0.001142, 2.059342, 6.162975], [2.05798, 0.002503, 6.162975], [2.051125, 2.052486, 4.106168], [0.001142, 0.002503, 8.196921], [0.001142, 2.034187, 10.288491], [2.032826, 0.002503, 10.288491], [2.051125, 2.052486, 8.219782], [0.001142, 4.125757, 0.005775], [0.001142, 6.159703, 2.062614], [2.051125, 4.102896, 2.055758], [2.05798, 6.159703, 0.005775], [0.001142, 4.098255, 4.101527], [0.001142, 6.159703, 6.162975], [2.051654, 4.10649, 6.162975], [2.051654, 6.159703, 4.109762], [0.001142, 4.098255, 8.224423], [0.001142, 6.159703, 10.263337], [2.051125, 4.102896, 10.270192], [2.051654, 6.159703, 8.216188], [0.001142, 8.193649, 0.005775], [0.001142, 10.285219, 2.037459], [2.051125, 8.21651, 2.055758], [2.032826, 10.285219, 0.005775], [0.001142, 8.221151, 4.101527], [0.001142, 10.260065, 6.162975], [2.051654, 8.212916, 6.162975], [2.051125, 10.26692, 4.106168], [0.001142, 8.221151, 8.224423], [0.001142, 10.285219, 10.288491], [2.051125, 8.21651, 10.270192], [2.051125, 10.26692, 8.219782], [4.124396, 0.002503, 0.005775], [4.101534, 2.052486, 2.055758], [6.158342, 0.002503, 2.062614], [6.158342, 2.059342, 0.005775], [4.096894, 0.002503, 4.101527], [4.105128, 2.053015, 6.162975], [6.158342, 0.002503, 6.162975], [6.158342, 2.053015, 4.109762], [4.096894, 0.002503, 8.224423], [4.101534, 2.052486, 10.270192], [6.158342, 0.002503, 10.263337], [6.158342, 2.053015, 8.216188], [4.096894, 4.098255, 0.005775], [4.105128, 6.159703, 2.056287], [6.158342, 4.10649, 2.056287], [6.158342, 6.159703, 0.005775], [4.104995, 4.106357, 4.109629], [4.104749, 6.159703, 6.162975], [6.158342, 4.10611, 6.162975], [6.158342, 6.159703, 4.109382], [4.104995, 4.106357, 8.216321], [4.105128, 6.159703, 10.269663], [6.158342, 4.10649, 10.269663], [6.158342, 6.159703, 8.216568], [4.096894, 8.221151, 0.005775], [4.101534, 10.26692, 2.055758], [6.158342, 8.212916, 2.056287], [6.158342, 10.260065, 0.005775], [4.104995, 8.213049, 4.109629], [4.105128, 10.266391, 6.162975], [6.158342, 8.213296, 6.162975], [6.158342, 10.266391, 4.109762], [4.104995, 8.213049, 8.216321], [4.101534, 10.26692, 10.270192], [6.158342, 8.212916, 10.269663], [6.158342, 10.266391, 8.216188], [8.192288, 0.002503, 0.005775], [8.215149, 2.052486, 2.055758], [10.283858, 0.002503, 2.037459], [10.283858, 2.034187, 0.005775], [8.21979, 0.002503, 4.101527], [8.211555, 2.053015, 6.162975], [10.258703, 0.002503, 6.162975], [10.265559, 2.052486, 4.106168], [8.21979, 0.002503, 8.224423], [8.215149, 2.052486, 10.270192], [10.283858, 0.002503, 10.288491], [10.265559, 2.052486, 8.219782], [8.21979, 4.098255, 0.005775], [8.211555, 6.159703, 2.056287], [10.265559, 4.102896, 2.055758], [10.258703, 6.159703, 0.005775], [8.211688, 4.106357, 4.109629], [8.211935, 6.159703, 6.162975], [10.26503, 4.10649, 6.162975], [10.26503, 6.159703, 4.109762], [8.211688, 4.106357, 8.216321], [8.211555, 6.159703, 10.269663], [10.265559, 4.102896, 10.270192], [10.26503, 6.159703, 8.216188], [8.21979, 8.221151, 0.005775], [8.215149, 10.26692, 2.055758], [10.265559, 8.21651, 2.055758], [10.283858, 10.285219, 0.005775], [8.211688, 8.213049, 4.109629], [8.211555, 10.266391, 6.162975], [10.26503, 8.212916, 6.162975], [10.265559, 10.26692, 4.106168], [8.211688, 8.213049, 8.216321], [8.215149, 10.26692, 10.270192], [10.265559, 8.21651, 10.270192], [10.265559, 10.26692, 8.219782]]}}, {"cell": "close-packed stack, pure, with no fault", "dft_version": "0.2.0", "k_mesh": [15, 15, 5], "energy_eV": -182494.56517566176, "stress_GPa": [[0.1023, 0.0, 0.0], [0.0, 0.1023, 0.0], [0.0, 0.0, -0.0302]], "total_site_moment_bohr_magnetons": 0.0, "start_made_by": "the ideal lattice", "start_angstrom": {"symbols": ["Ag", "Ag", "Ag", "Ag", "Ag", "Ag", "Ag", "Ag", "Ag", "Ag", "Ag", "Ag", "Ag", "Ag", "Ag", "Ag", "Ag", "Ag", "Ag", "Ag", "Ag", "Ag", "Ag", "Ag"], "cell": [[5.805347, -0.0, 0.0], [2.902673, 5.027578, 0.0], [0.0, 0.0, 14.220137]], "positions": [[0.0, 0.0, 0.0], [1.451337, 2.513789, 0.0], [2.902673, -0.0, 0.0], [4.35401, 2.513789, 0.0], [1.451337, 0.83793, 2.370023], [2.902673, 3.351718, 2.370023], [4.35401, 0.83793, 2.370023], [5.805347, 3.351718, 2.370023], [2.902673, 1.675859, 4.740046], [4.35401, 4.189648, 4.740046], [5.805347, 1.675859, 4.740046], [7.256683, 4.189648, 4.740046], [4.35401, 2.513789, 7.110069], [2.902673, 0.0, 7.110069], [1.451337, 2.513789, 7.110069], [-0.0, 0.0, 7.110069], [5.805347, 3.351718, 9.480091], [4.35401, 0.83793, 9.480091], [2.902673, 3.351718, 9.480091], [1.451337, 0.83793, 9.480091], [7.256683, 4.189648, 11.850114], [5.805347, 1.675859, 11.850114], [4.35401, 4.189648, 11.850114], [2.902673, 1.675859, 11.850114]]}, "relaxed_by_dft_angstrom": {"symbols": ["Ag", "Ag", "Ag", "Ag", "Ag", "Ag", "Ag", "Ag", "Ag", "Ag", "Ag", "Ag", "Ag", "Ag", "Ag", "Ag", "Ag", "Ag", "Ag", "Ag", "Ag", "Ag", "Ag", "Ag"], "cell": [[5.805347, 0.0, 0.0], [2.902673, 5.027578, 0.0], [0.0, 0.0, 14.220137]], "positions": [[-0.0, -0.0, 0.0], [1.451336, 2.513789, 0.0], [2.902674, -0.0, 0.0], [4.35401, 2.513789, 0.0], [1.451337, 0.837929, 2.370023], [2.902673, 3.351718, 2.370023], [4.35401, 0.837929, 2.370023], [5.805347, 3.351718, 2.370023], [2.902673, 1.675859, 4.740046], [4.35401, 4.189648, 4.740046], [5.805347, 1.675859, 4.740046], [7.256683, 4.189648, 4.740046], [4.35401, 2.513789, 7.110069], [2.902674, -0.0, 7.110069], [1.451336, 2.513789, 7.110069], [-0.0, -0.0, 7.110069], [5.805347, 3.351718, 9.480091], [4.35401, 0.837929, 9.480091], [2.902673, 3.351718, 9.480091], [1.451337, 0.837929, 9.480091], [7.256683, 4.189648, 11.850114], [5.805347, 1.675859, 11.850114], [4.35401, 4.189648, 11.850114], [2.902673, 1.675859, 11.850114]]}}, {"cell": "close-packed stack, pure, with a fault", "dft_version": "0.2.0", "k_mesh": [15, 15, 5], "energy_eV": -182494.53199913597, "stress_GPa": [[0.1084, -0.0008, 0.0215], [-0.0008, 0.1075, -0.0124], [0.0215, -0.0124, -0.2204]], "total_site_moment_bohr_magnetons": 0.0, "start_made_by": "the ideal lattice", "start_angstrom": {"symbols": ["Ag", "Ag", "Ag", "Ag", "Ag", "Ag", "Ag", "Ag", "Ag", "Ag", "Ag", "Ag", "Ag", "Ag", "Ag", "Ag", "Ag", "Ag", "Ag", "Ag", "Ag", "Ag", "Ag", "Ag"], "cell": [[5.805347, -0.0, 0.0], [2.902673, 5.027578, 0.0], [-1.451337, 0.83793, 14.220137]], "positions": [[0.0, 0.0, 0.0], [1.451337, 2.513789, 0.0], [2.902673, -0.0, 0.0], [4.35401, 2.513789, 0.0], [1.451337, 0.83793, 2.370023], [2.902673, 3.351718, 2.370023], [4.35401, 0.83793, 2.370023], [5.805347, 3.351718, 2.370023], [2.902673, 1.675859, 4.740046], [4.35401, 4.189648, 4.740046], [5.805347, 1.675859, 4.740046], [7.256683, 4.189648, 4.740046], [4.35401, 2.513789, 7.110069], [5.805347, 5.027578, 7.110069], [1.451337, 2.513789, 7.110069], [2.902673, 5.027578, 7.110069], [5.805347, 3.351718, 9.480091], [4.35401, 0.83793, 9.480091], [2.902673, 3.351718, 9.480091], [1.451337, 0.83793, 9.480091], [1.451337, 4.189648, 11.850114], [0.0, 1.675859, 11.850114], [4.35401, 4.189648, 11.850114], [2.902673, 1.675859, 11.850114]]}, "relaxed_by_dft_angstrom": {"symbols": ["Ag", "Ag", "Ag", "Ag", "Ag", "Ag", "Ag", "Ag", "Ag", "Ag", "Ag", "Ag", "Ag", "Ag", "Ag", "Ag", "Ag", "Ag", "Ag", "Ag", "Ag", "Ag", "Ag", "Ag"], "cell": [[5.805347, 0.0, 0.0], [2.902673, 5.027578, 0.0], [-1.451337, 0.83793, 14.220137]], "positions": [[-0.00011, 6.3e-05, 0.003446], [1.451227, 2.513852, 0.003446], [2.902564, 6.3e-05, 0.003446], [4.3539, 2.513852, 0.003446], [1.451288, 0.837958, 2.375123], [2.902624, 3.351747, 2.375123], [4.353961, 0.837958, 2.375123], [5.805298, 3.351747, 2.375123], [2.902654, 1.67587, 4.741737], [4.353991, 4.189659, 4.741737], [5.805328, 1.67587, 4.741737], [7.256664, 4.189659, 4.741737], [4.354029, 2.513778, 7.108378], [5.805366, 5.027567, 7.108378], [1.451356, 2.513778, 7.108378], [2.902692, 5.027567, 7.108378], [5.805396, 3.35169, 9.474992], [4.354059, 0.837901, 9.474992], [2.902722, 3.35169, 9.474992], [1.451386, 0.837901, 9.474992], [1.451446, 4.189585, 11.846668], [0.00011, 1.675796, 11.846668], [4.35412, 4.189585, 11.846668], [2.902783, 1.675796, 11.846668]]}}, {"cell": "close-packed stack, one Si, with no fault", "k_mesh": [15, 15, 5], "energy_eV": -175528.83147670137, "stress_GPa": [[0.0953, 0.0, 0.0], [0.0, 0.0953, -0.0], [0.0, -0.0, -0.0135]], "total_site_moment_bohr_magnetons": 0.0, "start_made_by": "the ideal lattice", "start_angstrom": {"symbols": ["Si", "Ag", "Ag", "Ag", "Ag", "Ag", "Ag", "Ag", "Ag", "Ag", "Ag", "Ag", "Ag", "Ag", "Ag", "Ag", "Ag", "Ag", "Ag", "Ag", "Ag", "Ag", "Ag", "Ag"], "cell": [[5.792619, -0.0, 0.0], [2.896309, 5.016555, 0.0], [0.0, 0.0, 14.18896]], "positions": [[0.0, 0.0, 0.0], [1.448155, 2.508277, 0.0], [2.896309, -0.0, 0.0], [4.344464, 2.508277, 0.0], [1.448155, 0.836092, 2.364827], [2.896309, 3.34437, 2.364827], [4.344464, 0.836092, 2.364827], [5.792619, 3.34437, 2.364827], [2.896309, 1.672185, 4.729653], [4.344464, 4.180462, 4.729653], [5.792619, 1.672185, 4.729653], [7.240773, 4.180462, 4.729653], [4.344464, 2.508277, 7.09448], [2.896309, 0.0, 7.09448], [1.448155, 2.508277, 7.09448], [-0.0, 0.0, 7.09448], [5.792619, 3.34437, 9.459307], [4.344464, 0.836092, 9.459307], [2.896309, 3.34437, 9.459307], [1.448155, 0.836092, 9.459307], [7.240773, 4.180462, 11.824134], [5.792619, 1.672185, 11.824134], [4.344464, 4.180462, 11.824134], [2.896309, 1.672185, 11.824134]]}, "relaxed_by_dft_angstrom": {"symbols": ["Si", "Ag", "Ag", "Ag", "Ag", "Ag", "Ag", "Ag", "Ag", "Ag", "Ag", "Ag", "Ag", "Ag", "Ag", "Ag", "Ag", "Ag", "Ag", "Ag", "Ag", "Ag", "Ag", "Ag"], "cell": [[5.792619, 0.0, 0.0], [2.896309, 5.016555, 0.0], [0.0, 0.0, 14.18896]], "positions": [[0.0, -0.0, 0.0], [1.448155, 2.508277, 0.0], [2.89631, -0.0, 0.0], [4.344464, 2.508277, 0.0], [1.437288, 0.829818, 2.327098], [2.896309, 3.356918, 2.327098], [4.355331, 0.829818, 2.327098], [5.792619, 3.34437, 2.395334], [2.896309, 1.672185, 4.692369], [4.339643, 4.183246, 4.726127], [5.792619, 1.666618, 4.726127], [7.245594, 4.183246, 4.726127], [4.344464, 2.508277, 7.09448], [2.89631, -0.0, 7.09448], [1.448155, 2.508277, 7.09448], [0.0, -0.0, 7.09448], [5.792619, 3.34437, 9.496591], [4.349285, 0.833309, 9.462834], [2.896309, 3.349936, 9.462834], [1.443334, 0.833309, 9.462834], [7.25164, 4.186736, 11.861862], [5.792619, 1.659637, 11.861862], [4.333597, 4.186736, 11.861862], [2.896309, 1.672185, 11.793626]]}}, {"cell": "close-packed stack, one Si in layer 1 from a fault", "k_mesh": [15, 15, 5], "energy_eV": -175528.8106399966, "stress_GPa": [[0.1121, -0.0052, -0.0096], [-0.0052, 0.1062, 0.0055], [-0.0096, 0.0055, -0.0597]], "total_site_moment_bohr_magnetons": 0.0, "start_made_by": "the ideal lattice", "start_angstrom": {"symbols": ["Si", "Ag", "Ag", "Ag", "Ag", "Ag", "Ag", "Ag", "Ag", "Ag", "Ag", "Ag", "Ag", "Ag", "Ag", "Ag", "Ag", "Ag", "Ag", "Ag", "Ag", "Ag", "Ag", "Ag"], "cell": [[5.792619, -0.0, 0.0], [2.896309, 5.016555, 0.0], [-1.448155, 0.836092, 14.18896]], "positions": [[0.0, 0.0, 0.0], [1.448155, 2.508277, 0.0], [2.896309, -0.0, 0.0], [4.344464, 2.508277, 0.0], [1.448155, 0.836092, 2.364827], [2.896309, 3.34437, 2.364827], [4.344464, 0.836092, 2.364827], [5.792619, 3.34437, 2.364827], [2.896309, 1.672185, 4.729653], [4.344464, 4.180462, 4.729653], [5.792619, 1.672185, 4.729653], [7.240773, 4.180462, 4.729653], [4.344464, 2.508277, 7.09448], [5.792619, 5.016555, 7.09448], [1.448155, 2.508277, 7.09448], [2.896309, 5.016555, 7.09448], [5.792619, 3.34437, 9.459307], [4.344464, 0.836092, 9.459307], [2.896309, 3.34437, 9.459307], [1.448155, 0.836092, 9.459307], [1.448155, 4.180462, 11.824134], [0.0, 1.672185, 11.824134], [4.344464, 4.180462, 11.824134], [2.896309, 1.672185, 11.824134]]}, "relaxed_by_dft_angstrom": {"symbols": ["Si", "Ag", "Ag", "Ag", "Ag", "Ag", "Ag", "Ag", "Ag", "Ag", "Ag", "Ag", "Ag", "Ag", "Ag", "Ag", "Ag", "Ag", "Ag", "Ag", "Ag", "Ag", "Ag", "Ag"], "cell": [[5.792619, 0.0, 0.0], [2.896309, 5.016555, 0.0], [-1.448155, 0.836092, 14.18896]], "positions": [[-0.0002, 0.000116, -0.000725], [1.443269, 2.511098, 0.002064], [2.896048, -0.005931, 0.00265], [4.349469, 2.51147, 0.00265], [1.4363, 0.828705, 2.330557], [2.89678, 3.35833, 2.330557], [4.357308, 0.828677, 2.330627], [5.79325, 3.344005, 2.393219], [2.896707, 1.671955, 4.689354], [4.339758, 4.183179, 4.727244], [5.792394, 1.665973, 4.728394], [7.246041, 4.183763, 4.728394], [4.342001, 2.50751, 7.091731], [5.792051, 5.019072, 7.091731], [1.450694, 2.506811, 7.087923], [2.897128, 5.016082, 7.105329], [5.797508, 3.341547, 9.466759], [4.343388, 0.836714, 9.466343], [2.890387, 3.340367, 9.47074], [1.44866, 0.843222, 9.47074], [1.44764, 4.19276, 11.856573], [-0.010907, 1.666481, 11.856573], [4.344212, 4.180608, 11.801498], [2.906774, 1.666143, 11.858682]]}}, {"cell": "close-packed stack, one Si in layer 2 from a fault", "k_mesh": [15, 15, 5], "energy_eV": -175528.8130097642, "stress_GPa": [[0.1258, -0.0041, -0.0038], [-0.0041, 0.1211, 0.0022], [-0.0038, 0.0022, -0.1424]], "total_site_moment_bohr_magnetons": 0.0, "start_made_by": "the ideal lattice", "start_angstrom": {"symbols": ["Ag", "Ag", "Ag", "Ag", "Si", "Ag", "Ag", "Ag", "Ag", "Ag", "Ag", "Ag", "Ag", "Ag", "Ag", "Ag", "Ag", "Ag", "Ag", "Ag", "Ag", "Ag", "Ag", "Ag"], "cell": [[5.792619, -0.0, 0.0], [2.896309, 5.016555, 0.0], [-1.448155, 0.836092, 14.18896]], "positions": [[0.0, 0.0, 0.0], [1.448155, 2.508277, 0.0], [2.896309, -0.0, 0.0], [4.344464, 2.508277, 0.0], [1.448155, 0.836092, 2.364827], [2.896309, 3.34437, 2.364827], [4.344464, 0.836092, 2.364827], [5.792619, 3.34437, 2.364827], [2.896309, 1.672185, 4.729653], [4.344464, 4.180462, 4.729653], [5.792619, 1.672185, 4.729653], [7.240773, 4.180462, 4.729653], [4.344464, 2.508277, 7.09448], [5.792619, 5.016555, 7.09448], [1.448155, 2.508277, 7.09448], [2.896309, 5.016555, 7.09448], [5.792619, 3.34437, 9.459307], [4.344464, 0.836092, 9.459307], [2.896309, 3.34437, 9.459307], [1.448155, 0.836092, 9.459307], [1.448155, 4.180462, 11.824134], [0.0, 1.672185, 11.824134], [4.344464, 4.180462, 11.824134], [2.896309, 1.672185, 11.824134]]}, "relaxed_by_dft_angstrom": {"symbols": ["Ag", "Ag", "Ag", "Ag", "Si", "Ag", "Ag", "Ag", "Ag", "Ag", "Ag", "Ag", "Ag", "Ag", "Ag", "Ag", "Ag", "Ag", "Ag", "Ag", "Ag", "Ag", "Ag", "Ag"], "cell": [[5.792619, 0.0, 0.0], [2.896309, 5.016555, 0.0], [-1.448155, 0.836092, 14.18896]], "positions": [[0.009442, 0.005269, 0.040583], [1.448313, 2.497466, 0.040583], [2.886892, 0.005437, 0.038798], [4.344005, 2.508542, -0.025417], [1.448729, 0.835761, 2.365861], [2.895916, 3.344597, 2.368502], [4.344319, 0.835768, 2.368258], [5.792827, 3.344658, 2.368258], [2.885406, 1.665961, 4.692118], [4.344402, 4.193017, 4.692118], [5.803836, 1.665708, 4.692995], [7.241096, 4.180276, 4.762281], [4.344412, 2.508307, 7.055349], [5.786759, 5.019938, 7.0885], [1.448555, 2.501486, 7.090946], [2.902391, 5.019603, 7.090946], [5.790575, 3.343321, 9.451138], [4.34435, 0.838386, 9.451138], [2.898007, 3.343389, 9.456809], [1.448002, 0.83618, 9.464813], [1.442101, 4.183957, 11.832447], [-0.000848, 1.672674, 11.83533], [4.35021, 4.183021, 11.833625], [2.896966, 1.665929, 11.833625]]}}, {"cell": "close-packed stack, one Si in layer 3 from a fault", "k_mesh": [15, 15, 5], "energy_eV": -175528.80339349163, "stress_GPa": [[0.1031, -0.0026, -0.0055], [-0.0026, 0.1002, 0.0032], [-0.0055, 0.0032, -0.1977]], "total_site_moment_bohr_magnetons": 0.0, "start_made_by": "the ideal lattice", "start_angstrom": {"symbols": ["Ag", "Ag", "Ag", "Ag", "Ag", "Ag", "Ag", "Ag", "Si", "Ag", "Ag", "Ag", "Ag", "Ag", "Ag", "Ag", "Ag", "Ag", "Ag", "Ag", "Ag", "Ag", "Ag", "Ag"], "cell": [[5.792619, -0.0, 0.0], [2.896309, 5.016555, 0.0], [-1.448155, 0.836092, 14.18896]], "positions": [[0.0, 0.0, 0.0], [1.448155, 2.508277, 0.0], [2.896309, -0.0, 0.0], [4.344464, 2.508277, 0.0], [1.448155, 0.836092, 2.364827], [2.896309, 3.34437, 2.364827], [4.344464, 0.836092, 2.364827], [5.792619, 3.34437, 2.364827], [2.896309, 1.672185, 4.729653], [4.344464, 4.180462, 4.729653], [5.792619, 1.672185, 4.729653], [7.240773, 4.180462, 4.729653], [4.344464, 2.508277, 7.09448], [5.792619, 5.016555, 7.09448], [1.448155, 2.508277, 7.09448], [2.896309, 5.016555, 7.09448], [5.792619, 3.34437, 9.459307], [4.344464, 0.836092, 9.459307], [2.896309, 3.34437, 9.459307], [1.448155, 0.836092, 9.459307], [1.448155, 4.180462, 11.824134], [0.0, 1.672185, 11.824134], [4.344464, 4.180462, 11.824134], [2.896309, 1.672185, 11.824134]]}, "relaxed_by_dft_angstrom": {"symbols": ["Ag", "Ag", "Ag", "Ag", "Ag", "Ag", "Ag", "Ag", "Si", "Ag", "Ag", "Ag", "Ag", "Ag", "Ag", "Ag", "Ag", "Ag", "Ag", "Ag", "Ag", "Ag", "Ag", "Ag"], "cell": [[5.792619, 0.0, 0.0], [2.896309, 5.016555, 0.0], [-1.448155, 0.836092, 14.18896]], "positions": [[0.000272, -0.000157, 0.040408], [1.453204, 2.505362, 0.003985], [2.895237, 0.005955, 0.007736], [4.338771, 2.506228, 0.007736], [1.458731, 0.842605, 2.407018], [2.895958, 3.331955, 2.407018], [4.333096, 0.842656, 2.407861], [5.792966, 3.344169, 2.337894], [2.896189, 1.672254, 4.731225], [4.344946, 4.180184, 4.730413], [5.79348, 1.671928, 4.731152], [7.241427, 4.179845, 4.731152], [4.333678, 2.501856, 7.054207], [5.792787, 5.029107, 7.054207], [1.459359, 2.501808, 7.056582], [2.89704, 5.016133, 7.124225], [5.792345, 3.344528, 9.417181], [4.338455, 0.839562, 9.449361], [2.896435, 3.337454, 9.452876], [1.454206, 0.839441, 9.452876], [1.44616, 4.183018, 11.816776], [-0.003211, 1.672634, 11.816776], [4.345718, 4.179738, 11.81902], [2.899413, 1.670393, 11.831922]]}}], "run_times": ["r²SCAN equation of state in the DFT code (1 atoms): 14 s on 16 vCPUs (Intel Xeon).", "vibrations with the learned potential PET-OMat (108 atoms): 63 s on 16 vCPUs (Intel Xeon).", "search for sites, and vibrations, with the learned potential PET-OMat (108 atoms): 152 s on 16 vCPUs (AMD EPYC).", "r²SCAN relaxation, 4 runs (24 to 108 atoms): 33 to 184 s each on 16 vCPUs (AMD EPYC, Intel Xeon).", "r²SCAN relaxation, 4 runs (24 atoms): 87 to 363 s each on 60 vCPUs (AMD EPYC).", "search for states of lower symmetry with the learned potential PET-OMat (24 atoms): 24 s on 16 vCPUs (AMD EPYC)."]}